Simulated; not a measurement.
{"material": "amorphous SiO₂/largely crystalline HfO₂ with an oxide layer of 75% Dy and 25% Tl", "family": "dipole layers between amorphous silica and largely crystalline hafnia", "design": {"dopant": "Tl", "codopant": "Dy", "share": 75}, "added_cations_1e14_per_cm2": {"Dy": 5.44, "Tl": 1.81}, "method": "Learned potentials made this structure. NEP89 quenched the two films, and PET-MAD relaxed them, and then, with every mass set to 25 u, melted the middle of the stack at 5000 K, held it at 3200 K for 4.5 ps, cooled it to 1400 K in 9 ps and then to 100 K, and relaxed it. r²SCAN in our DFT code at 500 eV (PAW, Γ point, dipole correction) then relaxed it for up to 12 steps, towards 0.12 eV/Å. Atoms tagged 0 stayed where the potentials put them, and those tagged 2 moved as one body. The undoped stacks' and crystalline oxides' values were calculated beforehand in our DFT code, with the same PAW files. A threshold shift is the vacuum step of a blank, which is the same stack with a layer of HfO₂, less this stack's. The learned potential is poor for open 4f shells, so it melted Y in place of Dy, and only the DFT relaxation tells the two apart. There Dy is trivalent, with its 4f electrons held in the core, so their levels are left out of the gap.", "check_against_measurements": "This method missed its check: for six elements, differences between mean shifts were 0.32 V off, where 0.25 was allowed and predicting no change gives 0.44. That supports a large change's direction, and not its size. The other quantities are unchecked. Measured with Dy alone, in other stacks: about −0.25 V from a 1 nm cap, of which an unknown share reached the interface (Van Elshocht et al., Journal of Vacuum Science and Technology B 27, 209, 2009). No measured shift was compared for Tl.", "limits": "There is no silicon channel, gate metal or fixed charge, and the layer was put at the interface by hand. The potentials have no explicit long-range electrostatics. PET-MAD's energies favour large dipoles more than r²SCAN's do, so it probably exaggerates differences between layers. The slab's free faces can set its gap. The melt's height is fixed by an assumed volume for each oxide, which the added thickness mostly repeats.", "note": "This is one small glass. Its step scatters from glass to glass by 0.6 to 1.2 V, depending on the layer, so only the mean of many is a prediction. A state's shares are as our DFT code divides it among the atoms, and another division would give other shares.", "caution": "Some of these results are doubtful; see the notes after them.", "zero_of_the_shifts": "The blank only adds HfO₂ to HfO₂, which should shift nothing, yet its vacuum step lies 0.26 ± 0.05 V from that of the stack with no layer, for an unknown cause. So the zero of these shifts is unsure by about that much, and those from the blank were mostly more negative than the measured ones.", "threshold_shift_of_all_cells_V": {"mean": -0.504, "standard_error": 0.078, "cells": 124, "mean_from_the_stack_with_no_layer": -0.222}, "r2SCAN": {"vacuum_step_hafnia_less_silica_eV": -0.345, "slab_gap_eV": 3.853, "highest_filled_state_shares": {"O": 0.95, "Si": 0.0, "Hf": 0.02, "Dy": 0.03, "Tl": 0.01}, "lowest_empty_state_shares": {"O": 0.39, "Si": 0.0, "Hf": 0.61, "Dy": 0.0, "Tl": 0.0}, "threshold_shift_V": -1.578, "largest_force_left_eV_per_angstrom": 0.052, "dopants": {"Dy": {"effective_coordination_number": 5.03, "oxygen_bond_angstrom": 2.244, "share_of_its_oxygens_on_Si": 0.43, "share_of_its_oxygens_on_Hf": 0.48}, "Tl": {"effective_coordination_number": 3.06, "oxygen_bond_angstrom": 2.7, "share_of_its_oxygens_on_Si": 0.75, "share_of_its_oxygens_on_Hf": 0.25}}, "Si_O_Si_bridges": 43, "oxygens_on_one_Si": 9, "O_O_bonds": 0}, "structure_from_the_learned_potentials": {"cell_angstrom": [10.5, 10.5, 29.0], "elements": "O O O O O Si O Si O O O O Si O Si O Si O Si O O O O Si O Si Si Si O Si O O O Si O Si Si O Si Si O O Si O O Si O Si O O O O O O O Si Si O O O O Si O O O O O O Si O O Si O O O O Hf O Hf Hf Hf Hf O O O O O O O Hf O O O O O O Hf O Hf Hf O O O O O O Hf O O O O Hf O Hf O O O Hf O Hf O O O O Hf O O O O O Hf Hf Hf O O Hf Hf O O Hf O Hf Hf Hf O Dy O Tl Tl O Dy O Dy O O Dy Dy O O O Dy O", "tags": "111010001010100110011111111010010001111111010010001100111010000001000010112111222221212221211121221211112122112121212222221122122212111112112112111111111111111111", "positions_angstrom": [[3.446, 2.1, 9.75], [2.974, 7.905, 9.966], [5.549, 7.305, 10.776], [7.817, 4.798, 7.929], [9.83, 1.941, 13.036], [1.522, 1.25, 6.178], [5.402, 3.393, 7.672], [4.64, 0.647, 6.309], [6.55, 8.588, 14.678], [2.52, 8.545, 5.358], [4.061, 4.816, 9.692], [1.077, 5.396, 6.659], [4.202, 0.72, 9.322], [9.558, 6.74, 7.89], [8.636, 4.002, 6.772], [9.549, 1.272, 9.497], [4.049, 7.711, 11.198], [3.071, 0.876, 6.064], [10.462, 2.067, 8.531], [4.999, 0.894, 13.332], [0.615, 7.744, 13.629], [7.785, 6.769, 9.823], [6.862, 2.728, 14.252], [0.314, 4.572, 10.606], [1.655, 1.301, 11.682], [10.439, 9.13, 13.385], [5.248, 10.329, 12.143], [1.106, 8.886, 6.075], [6.962, 4.982, 11.617], [4.436, 5.568, 5.677], [0.708, 10.421, 5.615], [0.924, 3.062, 9.833], [4.964, 9.688, 5.675], [10.241, 6.297, 6.47], [1.336, 2.779, 5.572], [7.381, 8.682, 13.325], [3.012, 5.157, 10.894], [10.293, 9.875, 11.876], [5.429, 1.988, 14.562], [0.329, 0.822, 12.506], [3.489, 6.333, 11.903], [9.578, 4.835, 9.661], [2.011, 4.146, 6.205], [5.159, 0.378, 10.588], [1.316, 8.785, 7.702], [4.153, 4.334, 8.157], [1.559, 5.552, 10.27], [5.995, 3.208, 6.148], [0.04, 7.7, 5.692], [4.352, 5.691, 7.298], [10.342, 4.482, 12.09], [8.871, 9.13, 13.919], [7.597, 3.036, 6.042], [9.241, 5.176, 5.803], [2.923, 10.262, 9.159], [2.235, 2.467, 10.754], [6.925, 6.508, 11.204], [9.753, 3.099, 7.514], [7.621, 7.376, 12.408], [5.626, 4.54, 5.283], [3.855, 8.33, 7.597], [4.02, 8.399, 5.967], [4.667, 7.1, 5.231], [5.421, 1.825, 5.543], [1.115, 1.322, 7.723], [6.78, 9.807, 12.294], [2.792, 3.655, 7.558], [5.012, 0.698, 7.893], [2.661, 8.774, 8.619], [3.067, 4.83, 5.163], [2.735, 3.727, 11.636], [8.626, 5.834, 8.858], [0.417, 5.409, 18.167], [4.282, 2.44, 18.697], [2.214, 1.908, 23.836], [3.504, 5.051, 18.044], [4.012, 9.122, 19.716], [7.34, 7.796, 18.041], [7.464, 8.306, 23.409], [2.212, 5.72, 22.314], [0.463, 8.307, 23.412], [0.464, 3.056, 23.411], [7.464, 6.833, 22.021], [9.195, 8.176, 19.829], [0.463, 9.558, 21.827], [9.077, 0.186, 20.118], [0.464, 1.584, 22.021], [5.714, 7.161, 23.835], [0.464, 4.308, 21.828], [5.761, 6.452, 18.203], [9.211, 9.6, 23.782], [5.728, 8.038, 20.025], [2.193, 5.476, 20.193], [7.377, 10.38, 18.015], [9.212, 1.908, 23.835], [9.206, 2.838, 16.821], [3.964, 8.306, 23.412], [7.462, 1.583, 22.021], [5.643, 1.077, 18.06], [5.713, 5.72, 22.313], [9.421, 2.907, 19.577], [1.062, 4.039, 14.978], [5.695, 5.054, 19.887], [4.078, 7.643, 18.084], [2.213, 7.159, 23.837], [7.803, 5.227, 18.142], [5.712, 0.47, 22.311], [9.213, 7.159, 23.836], [3.894, 10.407, 18.085], [7.071, 2.499, 18.5], [3.961, 4.306, 21.83], [0.48, 9.382, 19.684], [7.463, 9.557, 21.825], [2.166, 6.736, 18.211], [3.961, 9.556, 21.828], [4.274, 3.074, 14.712], [2.211, 9.601, 23.785], [2.212, 0.471, 22.312], [0.464, 6.834, 22.022], [9.213, 0.471, 22.31], [5.713, 1.91, 23.836], [5.712, 4.352, 23.787], [1.988, 2.929, 19.67], [9.227, 5.446, 20.226], [7.463, 3.055, 23.412], [3.963, 1.584, 22.022], [2.244, 8.173, 19.846], [3.963, 6.832, 22.025], [7.461, 4.307, 21.828], [2.21, 4.35, 23.788], [7.69, 4.019, 19.696], [9.214, 5.72, 22.312], [7.4, 9.2, 19.742], [0.51, 0.516, 18.432], [9.391, 0.28, 16.393], [2.4, 1.329, 18.461], [3.755, 4.089, 19.712], [9.213, 4.349, 23.785], [2.299, 0.16, 20.228], [9.031, 1.274, 18.128], [5.714, 9.601, 23.784], [0.43, 4.214, 19.758], [9.312, 6.779, 18.31], [3.963, 3.055, 23.412], [5.724, 0.176, 20.079], [7.441, 4.09, 16.111], [2.107, 6.416, 16.198], [8.399, 9.753, 9.711], [3.726, 8.344, 15.272], [9.273, 7.144, 16.338], [0.145, 6.008, 14.953], [4.182, 9.043, 12.153], [8.12, 9.039, 16.197], [0.515, 8.036, 18.124], [2.003, 2.202, 16.729], [0.174, 2.063, 15.41], [2.948, 4.166, 15.966], [5.649, 1.261, 16.049], [5.747, 5.523, 16.521], [0.752, 0.013, 13.943], [8.356, 3.756, 12.82], [8.724, 4.831, 14.593]]}, "structure_after_r2SCAN": {"cell_angstrom": [10.5, 10.5, 29.0], "elements": "O O O O O Si O Si O O O O Si O Si O Si O Si O O O O Si O Si Si Si O Si O O O Si O Si Si O Si Si O O Si O O Si O Si O O O O O O O Si Si O O O O Si O O O O O O Si O O Si O O O O Hf O Hf Hf Hf Hf O O O O O O O Hf O O O O O O Hf O Hf Hf O O O O O O Hf O O O O Hf O Hf O O O Hf O Hf O O O O Hf O O O O O Hf Hf Hf O O Hf Hf O O Hf O Hf Hf Hf O Dy O Tl Tl O Dy O Dy O O Dy Dy O O O Dy O", "tags": "111010001010100110011111111010010001111111010010001100111010000001000010112111222221212221211121221211112122112121212222221122122212111112112112111111111111111111", "positions_angstrom": [[3.437, 2.056, 9.741], [2.864, 7.789, 9.889], [5.423, 7.056, 10.494], [7.817, 4.798, 7.929], [9.664, 1.607, 12.651], [1.522, 1.25, 6.178], [5.402, 3.393, 7.672], [4.64, 0.647, 6.309], [6.455, 8.418, 14.478], [2.52, 8.545, 5.358], [4.029, 4.712, 9.705], [1.077, 5.396, 6.659], [4.201, 0.695, 9.302], [9.558, 6.74, 7.89], [8.636, 4.002, 6.772], [9.522, 1.221, 9.437], [3.985, 7.518, 11.047], [3.071, 0.876, 6.064], [10.462, 2.067, 8.531], [4.86, 0.567, 13.15], [0.533, 7.372, 13.201], [7.783, 6.784, 9.797], [6.714, 2.396, 13.823], [0.277, 4.51, 10.611], [1.566, 1.075, 11.47], [10.353, 8.764, 13.002], [5.235, 10.087, 11.964], [1.106, 8.886, 6.075], [6.87, 4.709, 11.202], [4.436, 5.568, 5.677], [0.708, 10.421, 5.615], [0.88, 3.002, 9.805], [4.964, 9.688, 5.675], [10.241, 6.297, 6.47], [1.336, 2.779, 5.572], [7.264, 8.409, 13.121], [2.974, 4.999, 10.906], [10.191, 9.554, 11.499], [5.294, 1.716, 14.263], [0.19, 0.5, 12.16], [3.465, 6.196, 11.869], [9.572, 4.823, 9.649], [2.011, 4.146, 6.205], [5.212, 0.278, 10.478], [1.316, 8.785, 7.702], [4.153, 4.334, 8.157], [1.542, 5.447, 10.285], [5.995, 3.208, 6.148], [0.04, 7.7, 5.692], [4.352, 5.691, 7.298], [10.264, 4.378, 12.078], [8.811, 8.731, 13.59], [7.597, 3.036, 6.042], [9.241, 5.176, 5.803], [2.924, 10.233, 9.182], [2.178, 2.335, 10.714], [6.776, 6.272, 11.006], [9.753, 3.099, 7.514], [7.298, 7.001, 12.352], [5.626, 4.54, 5.283], [3.855, 8.33, 7.597], [4.02, 8.399, 5.967], [4.667, 7.1, 5.231], [5.421, 1.825, 5.543], [1.115, 1.322, 7.723], [6.765, 9.548, 12.055], [2.792, 3.655, 7.558], [5.012, 0.698, 7.893], [2.661, 8.774, 8.619], [3.067, 4.83, 5.163], [2.647, 3.577, 11.639], [8.626, 5.834, 8.858], [0.274, 4.832, 17.781], [4.114, 1.874, 18.332], [2.037, 1.276, 23.438], [3.391, 4.537, 17.673], [3.834, 8.558, 19.301], [7.202, 7.233, 17.662], [7.286, 7.674, 23.011], [2.035, 5.088, 21.916], [0.286, 7.675, 23.014], [0.287, 2.424, 23.013], [7.287, 6.201, 21.623], [9.03, 7.586, 19.433], [0.286, 8.926, 21.429], [8.892, -0.41, 19.723], [0.287, 0.952, 21.623], [5.537, 6.529, 23.437], [0.287, 3.676, 21.43], [5.58, 5.905, 17.835], [9.034, 8.968, 23.384], [5.546, 7.443, 19.601], [2.019, 4.889, 19.797], [7.217, 9.824, 17.616], [9.035, 1.276, 23.437], [8.959, 2.32, 16.458], [3.787, 7.674, 23.014], [7.285, 0.951, 21.623], [5.482, 0.536, 17.697], [5.536, 5.088, 21.915], [9.266, 2.34, 19.179], [0.861, 3.534, 14.621], [5.525, 4.474, 19.521], [3.889, 7.115, 17.672], [2.036, 6.527, 23.439], [7.595, 4.667, 17.771], [5.535, -0.162, 21.912], [9.036, 6.527, 23.438], [3.738, 9.86, 17.651], [6.9, 1.888, 18.262], [3.784, 3.674, 21.432], [0.302, 8.81, 19.289], [7.286, 8.925, 21.427], [1.981, 6.181, 17.844], [3.784, 8.924, 21.43], [4.14, 2.801, 14.336], [2.034, 8.969, 23.387], [2.035, -0.161, 21.914], [0.286, 6.202, 21.624], [9.036, -0.161, 21.912], [5.536, 1.278, 23.438], [5.535, 3.72, 23.389], [1.823, 2.358, 19.254], [9.067, 4.861, 19.824], [7.286, 2.423, 23.014], [3.786, 0.952, 21.624], [2.064, 7.585, 19.448], [3.786, 6.2, 21.627], [7.284, 3.675, 21.43], [2.033, 3.718, 23.39], [7.521, 3.455, 19.329], [9.036, 5.088, 21.914], [7.229, 8.61, 19.343], [0.337, -0.031, 18.081], [9.282, -0.216, 16.04], [2.226, 0.761, 18.061], [3.591, 3.522, 19.324], [9.036, 3.717, 23.386], [2.154, -0.438, 19.812], [8.846, 0.738, 17.776], [5.536, 8.969, 23.386], [0.27, 3.63, 19.37], [9.148, 6.183, 17.919], [3.786, 2.423, 23.014], [5.535, -0.436, 19.678], [7.269, 3.653, 15.728], [1.917, 5.88, 15.806], [8.239, 9.72, 9.432], [3.549, 7.697, 15.014], [9.14, 6.537, 15.94], [-0.008, 5.508, 14.44], [4.171, 8.84, 11.957], [8.084, 8.497, 15.915], [0.331, 7.491, 17.718], [1.804, 1.679, 16.352], [-0.038, 1.596, 15.074], [2.718, 3.658, 15.645], [5.56, 1.069, 15.756], [5.604, 5.111, 16.098], [0.606, -0.334, 13.579], [8.186, 3.392, 12.454], [8.542, 4.395, 14.222]]}, "notes_on_the_results": {"known_limit": "Where our DFT code holds a lanthanide's 4f shell in the core, it uses pslibrary's PAW files with an added f projector. That projector was set by agreement with VASP, so a repeat in VASP isn't wholly independent. "}, "run_times": ["melt and quench of 2 cells with the learned potential PET-MAD, 64 runs (162 atoms): 2,609 to 7,715 s each on 4 vCPUs (AMD EPYC, Intel Xeon).", "r²SCAN relaxation in our DFT code, 124 runs (162 atoms): 99 to 851 s each on 16 vCPUs (AMD EPYC, Intel Xeon).", "HSE06 single point in our DFT code, 4 runs (162 atoms): 441 to 795 s each on 16 vCPUs (AMD EPYC, Intel Xeon)."]}